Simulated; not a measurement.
{"formula": "Ag12Au3In", "space_group": "P4/mmm", "property": "relaxed structure and formation energy", "method": {"name": "r²SCAN", "program": "dft", "known_error": "On alloys and other crystals with few anions or none in our tests, it missed measured formation enthalpies by 0.05 eV per atom and volumes by 1.5% on average. Its competing phases and elements may have used any of our builds. Put on one zero, their energies agreed within 0.13 meV per atom in nine of ten, but about one magnetic run in fifty ended in another state."}, "notes": ["A learned potential took the relaxation's first steps, and DFT finished it. No distortion of lower symmetry was looked for, except any that an order of spins or orbitals brings, so the crystal may be unstable against one.", "The values with spin–orbit coupling rest on a further run, with no atom moved. All the others leave it out.", "The hull is built from a list of measured and predicted phases of these elements, in the same method. Most of those were relaxed by a learned potential and then loosely by DFT, which in a few left the potential's cell as it was.", "In our tests the cohesive energies of 22 transition metals missed by 0.4 eV per atom on average, and a compound carries its elements' errors in proportion.", "The states at the Fermi level are averaged over about 0.1 eV.", "A label such as Ag1 counts that element's sites, in the structure's order.", "The formation energy is relative to fcc Ag, fcc Au and tetragonal In.", "Our list of phases has no other structure of this formula, so none was compared."], "structure": {"cell": {"a": 4.134, "c": 16.445}, "sites": [["Ag", "1a", 0, 0, 0], ["Ag", "1b", 0, 0, 0.5], ["Ag", "2g", 0, 0, 0.2469], ["Ag", "4i", 0, 0.5, 0.1233], ["Ag", "4i", 0, 0.5, 0.3708], ["Au", "1c", 0.5, 0.5, 0], ["Au", "2h", 0.5, 0.5, 0.2461], ["In", "1d", 0.5, 0.5, 0.5]], "relaxed_in": "r²SCAN", "before_relaxation": {"source": "a calculated one from the Alexandria database", "space_group": "P4/mmm", "cell": {"a": 4.217, "c": 16.369}, "sites": [["Ag", "1a", 0, 0, 0], ["Ag", "1b", 0, 0, 0.5], ["Ag", "2g", 0, 0, 0.2473], ["Ag", "4i", 0, 0.5, 0.1236], ["Ag", "4i", 0, 0.5, 0.3714], ["Au", "1c", 0.5, 0.5, 0], ["Au", "2h", 0.5, 0.5, 0.2469], ["In", "1d", 0.5, 0.5, 0.5]]}}, "values": {"formation_energy_eV_per_atom": -0.054, "energy_above_hull_meV_per_atom": 14, "cohesive_energy_eV_per_atom": 3.0, "band_gap_eV": 0.0, "states_at_fermi_level_per_eV_per_atom": 0.26, "unenhanced_sommerfeld_coefficient_mJ_per_K2_per_mol_of_atoms": 0.6, "density_g_per_cm3": 11.82, "volume_Å3_per_atom": 17.56, "magnetic_order": "none", "formation_energy_with_spin_orbit_eV_per_atom": -0.054, "band_gap_with_spin_orbit_eV": 0.0, "states_at_fermi_level_with_spin_orbit_per_eV_per_atom": 0.26, "dimensions_of_bonding": 3, "is_polar": false, "nearest_neighbours_Å": {"Ag–Au": 2.89, "Ag–Ag": 2.9, "Ag–In": 2.92}, "neighbours": {"Ag1 and Ag3": "8 Ag at 2.90 Å and 4 Au at 2.92 Å [cuboctahedron]", "Ag2": "4 In at 2.92 Å and 8 Ag at 2.96 Å [cuboctahedron]", "Ag4": "4 Au (2 at 2.89 and 2 at 2.90 Å) and 8 Ag (4 at 2.90 and 4 at 2.92 Å) [cuboctahedron]", "Ag5": "8 Ag (2 at 2.90, 4 at 2.92 and 2 at 2.96 Å), 2 Au at 2.91 Å and 2 In at 2.96 Å [cuboctahedron]", "Au1 and Au2": "12 Ag at 2.89 to 2.92 Å [cuboctahedron]", "In": "12 Ag (4 at 2.92 and 8 at 2.96 Å) [cuboctahedron]"}, "lowest_mixture_of_other_formulas": [{"formula": "Ag8Au", "space_group": "I4/mmm", "share_of_atoms": 0.506, "formation_energy_eV_per_atom": -0.03, "structure_is_from": "Alexandria"}, {"formula": "Ag3Au", "space_group": "Pm-3m", "share_of_atoms": 0.4, "formation_energy_eV_per_atom": -0.059, "structure_is_from": "the Materials Project"}, {"formula": "AuIn2", "space_group": "Fm-3m", "share_of_atoms": 0.094, "formation_energy_eV_per_atom": -0.312, "structure_is_from": "the Materials Project"}], "energy_above_that_mixture_meV_per_atom": 14}, "notes_on_the_results": {"notes": ["The relaxed crystal is itself among the listed phases, one from Alexandria.", "No lower state came from starting with parallel spins."]}, "run_times": {"relaxation_and_ground_state": ["The learned potential PET-MAD, first guess at the structure, which DFT may not use (16 atoms): 14 s on 4 vCPUs (AMD EPYC).", "r²SCAN single point, 4 runs (16 atoms): from 16 s (144 k-points, light settings) to 39 s (144 k-points, spin-polarised, light settings) on 4 vCPUs (Intel Xeon), summing to 2.1 min.", "r²SCAN single point (16 atoms, 768 k-points): 12 s on 16 vCPUs (AMD EPYC).", "r²SCAN relaxation (16 atoms, 243 k-points, 4 steps): 13 s on 16 vCPUs (Intel Xeon).", "r²SCAN single point with band energies (16 atoms, 196 k-points, bands at 102 k-points): 22 s on 16 vCPUs (Intel Xeon).", "r²SCAN single point with density of states (16 atoms, 98 k-points, 784-point k-mesh for the density of states): 23 s on 16 vCPUs (Intel Xeon).", "r²SCAN+SOC single point with density of states (16 atoms, 98 k-points, 784-point k-mesh for the density of states): 76 s on 16 vCPUs (Intel Xeon).", "Together these used 48 vCPU-minutes."]}}